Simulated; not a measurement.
{"material": "amorphous SiO₂/largely crystalline HfO₂ with an oxide layer of 75% Lu and 25% W", "family": "dipole layers between amorphous silica and largely crystalline hafnia", "design": {"dopant": "W", "codopant": "Lu", "share": 75}, "added_cations_1e14_per_cm2": {"Lu": 5.44, "W": 1.81}, "method": "Learned potentials made this structure. NEP89 quenched the two films, and PET-MAD relaxed them, and then, with every mass set to 25 u, melted the middle of the stack at 5000 K, held it at 3200 K for 4.5 ps, cooled it to 1400 K in 9 ps and then to 100 K, and relaxed it. r²SCAN at 500 eV (PAW, Γ point, dipole correction) then relaxed it for up to 12 steps, towards 0.12 eV/Å. Atoms tagged 0 stayed where the potentials put them, and those tagged 2 moved as one body. The undoped stacks' and crystalline oxides' values were calculated beforehand in the DFT code, with the same PAW files. A threshold shift is the vacuum step of a blank, which is the same stack with a layer of HfO₂, less this stack's.", "check_against_measurements": "This method missed its check: for six elements, differences between mean shifts were 0.32 V off, where 0.25 was allowed and predicting no change gives 0.44. That supports a large change's direction, and not its size. The other quantities are unchecked. No measured shift was compared for Lu. No measured shift was compared for W.", "limits": "There is no silicon channel, gate metal or fixed charge, and the layer was put at the interface by hand. The potentials have no explicit long-range electrostatics. PET-MAD's energies favour large dipoles more than r²SCAN's do, so it probably exaggerates differences between layers. The slab's free faces can set its gap. The melt's height is fixed by an assumed volume for each oxide, which the added thickness mostly repeats.", "note": "This is one small glass. Its step scatters from glass to glass by 0.6 to 1.2 V, depending on the layer, so only the mean of many is a prediction. A state's shares are as the DFT code divides it among the atoms, and another division would give other shares.", "zero_of_the_shifts": "The blank only adds HfO₂ to HfO₂, which should shift nothing, yet its vacuum step lies 0.26 ± 0.05 V from that of the stack with no layer, for an unknown cause. So the zero of these shifts is unsure by about that much, and those from the blank were mostly more negative than the measured ones. This layer's mean shift is negative from the blank and positive from the stack with no layer, so the calculation doesn't show which way it moves a threshold.", "threshold_shift_of_all_cells_V": {"mean": -0.104, "standard_error": 0.07, "cells": 127, "mean_from_the_stack_with_no_layer": 0.164}, "r2SCAN": {"vacuum_step_hafnia_less_silica_eV": -0.634, "slab_gap_eV": 3.388, "highest_filled_state_shares": {"Si": 0.0, "O": 0.94, "Hf": 0.06, "Lu": 0.0, "W": 0.0}, "lowest_empty_state_shares": {"Si": 0.0, "O": 0.4, "Hf": 0.04, "Lu": 0.02, "W": 0.53}, "threshold_shift_V": -0.614, "largest_force_left_eV_per_angstrom": 0.082, "dopants": {"Lu": {"effective_coordination_number": 5.1, "oxygen_bond_angstrom": 2.207, "share_of_its_oxygens_on_Si": 0.41, "share_of_its_oxygens_on_Hf": 0.45}, "W": {"effective_coordination_number": 5.06, "oxygen_bond_angstrom": 1.867, "share_of_its_oxygens_on_Si": 0.0, "share_of_its_oxygens_on_Hf": 0.6}}, "Si_O_Si_bridges": 43, "oxygens_on_one_Si": 10, "O_O_bonds": 0}, "structure_from_the_learned_potentials": {"cell_angstrom": [10.5, 10.5, 30.0], "elements": "Si O O O O O O Si O Si O O Si O Si Si O O O O O O O Si O Si Si Si O Si O O Si O Si O O O Si Si O O O O O O Si Si O O O O O O Si Si O O O O O Si Si O O O O Si O Si O Si Hf O O Hf O O Hf Hf Hf O O Hf O O Hf O O O O O O Hf Hf O O Hf O O O O O O O O Hf O O Hf O O Hf Hf O O Hf O O O O O O Hf O Hf O O O Hf O O O Hf Hf Hf Hf O O O O O Hf Hf O O O Lu Lu O O W Lu O Lu O O O O O O O Lu Lu O W O", "tags": "11101010101011101001100101010110001111101001011000011100110100110100000121111222111222112121221211121112111222122122121122212111121221212121222211111111111111111111111", "positions_angstrom": [[7.611, 2.474, 10.991], [1.217, 1.493, 11.729], [5.349, 1.052, 14.2], [4.388, 4.452, 6.38], [1.704, 6.134, 10.968], [7.135, 4.186, 6.313], [3.15, 2.928, 12.754], [8.097, 5.47, 6.689], [2.621, 8.393, 12.07], [2.338, 1.19, 6.124], [6.599, 1.554, 10.079], [5.652, 2.505, 7.757], [5.569, 7.471, 9.916], [6.832, 6.482, 10.241], [6.753, 1.272, 13.506], [0.326, 8.301, 8.749], [7.789, 8.08, 12.151], [5.387, 7.601, 8.358], [7.51, 8.94, 7.291], [7.115, 10.451, 12.557], [10.23, 1.536, 15.862], [2.685, 3.723, 8.092], [7.8, 0.941, 7.882], [0.176, 2.481, 10.947], [9.202, 10.196, 5.736], [3.644, 9.491, 12.799], [0.176, 9.542, 6.067], [0.522, 5.502, 11.931], [9.549, 5.746, 5.988], [2.85, 1.768, 11.69], [9.663, 6.336, 11.635], [5.148, 8.707, 6.096], [6.307, 1.23, 8.529], [0.181, 9.492, 7.681], [2.549, 7.482, 10.676], [6.952, 2.51, 12.468], [9.71, 8.353, 9.993], [4.096, 7.046, 10.448], [7.321, 5.159, 9.418], [5.132, 10.328, 6.352], [9.148, 1.924, 11.002], [1.743, 5.409, 6.152], [5.978, 4.854, 8.594], [0.231, 3.955, 11.626], [0.517, 6.892, 7.959], [3.238, 2.054, 10.101], [0.564, 1.122, 17.18], [0.481, 6.482, 6.385], [0.49, 7.967, 5.6], [2.345, 2.781, 5.667], [3.814, 0.568, 5.807], [5.965, 8.931, 10.529], [1.794, 8.375, 9.553], [6.514, 2.853, 15.966], [2.765, 4.144, 6.522], [6.256, 7.944, 7.027], [7.696, 3.99, 10.441], [5.125, 8.711, 12.923], [8.501, 5.274, 8.264], [3.664, 0.361, 11.959], [6.557, 0.323, 5.689], [7.849, 10.387, 6.62], [6.504, 9.067, 12.044], [10.146, 8.71, 12.77], [1.267, 0.123, 5.495], [0.759, 2.588, 9.447], [5.297, 0.058, 7.978], [2.272, 2.344, 8.838], [1.971, 1.234, 7.708], [5.749, 4.013, 7.203], [7.004, 6.656, 6.409], [9.356, 7.938, 11.585], [10.056, 2.218, 24.07], [2.144, 0.283, 20.571], [2.048, 5.699, 18.758], [6.155, 5.596, 20.472], [10.137, 3.913, 20.358], [3.658, 3.967, 24.497], [2.215, 7.466, 22.975], [4.806, 5.715, 24.063], [3.347, 0.386, 18.828], [6.784, 8.693, 15.154], [2.115, 4.095, 20.807], [10.054, 5.717, 24.078], [6.056, 5.716, 22.478], [6.098, 0.465, 24.444], [0.777, 2.329, 20.221], [10.086, 0.607, 20.44], [8.906, 7.468, 24.505], [9.589, 8.656, 19.523], [8.909, 0.474, 24.505], [1.847, 8.611, 18.485], [8.907, 3.966, 24.5], [4.804, 9.213, 24.068], [8.656, 0.049, 19.11], [0.805, 9.211, 22.493], [2.134, 0.754, 17.002], [8.304, 2.016, 16.465], [4.689, 0.296, 17.09], [0.849, 3.969, 24.443], [8.637, 7.138, 16.546], [6.824, 7.516, 20.878], [4.039, 5.329, 17.296], [3.333, 9.214, 22.681], [7.348, 3.933, 20.873], [8.036, 10.456, 16.765], [0.729, 5.554, 20.289], [8.585, 2.218, 22.681], [0.849, 0.467, 24.443], [7.471, 7.468, 22.971], [3.138, 6.789, 14.682], [3.657, 7.465, 24.496], [10.056, 9.217, 24.08], [3.532, 4.183, 19.127], [8.584, 9.22, 22.694], [3.33, 5.716, 22.68], [5.898, 9.331, 20.42], [0.812, 2.216, 22.488], [6.552, 5.5, 16.411], [9.937, 6.05, 18.506], [0.804, 5.72, 22.491], [3.336, 2.214, 22.686], [6.098, 3.972, 24.443], [6.306, 2.362, 20.072], [3.658, 0.464, 24.499], [0.8, 9.23, 20.368], [7.704, 1.853, 18.533], [7.281, 5.679, 18.82], [2.71, 2.328, 19.087], [7.472, 0.468, 22.977], [8.846, 4.056, 16.728], [8.583, 5.719, 22.69], [6.097, 7.462, 24.439], [6.179, 9.483, 16.914], [7.469, 3.969, 22.971], [3.465, 7.269, 18.375], [4.804, 2.216, 24.076], [4.897, 3.838, 20.542], [6.058, 2.222, 22.493], [1.594, 7.437, 20.886], [0.848, 7.468, 24.453], [6.058, 9.212, 22.486], [2.22, 3.965, 22.97], [2.221, 0.464, 22.972], [6.99, 9.259, 18.75], [10.357, 10.301, 17.849], [0.198, 2.246, 18.282], [5.212, 7.036, 15.056], [1.416, 7.923, 14.039], [1.071, 5.708, 13.439], [8.031, 1.196, 14.516], [8.449, 5.638, 17.485], [10.431, 8.15, 17.523], [5.027, 4.936, 14.584], [8.755, 9.546, 14.671], [4.957, 0.808, 19.944], [0.064, 8.67, 15.472], [4.213, 8.945, 19.405], [2.948, 9.71, 14.234], [4.41, 6.219, 19.754], [7.312, 0.423, 20.789], [5.254, 3.304, 18.147], [2.987, 4.597, 14.128], [3.629, 1.052, 15.379], [4.815, 7.924, 16.951], [5.257, 4.124, 16.367], [3.633, 3.2, 15.719]]}, "structure_after_r2SCAN": {"cell_angstrom": [10.5, 10.5, 30.0], "elements": "Si O O O O O O Si O Si O O Si O Si Si O O O O O O O Si O Si Si Si O Si O O Si O Si O O O Si Si O O O O O O Si Si O O O O O O Si Si O O O O O Si Si O O O O Si O Si O Si Hf O O Hf O O Hf Hf Hf O O Hf O O Hf O O O O O O Hf Hf O O Hf O O O O O O O O Hf O O Hf O O Hf Hf O O Hf O O O O O O Hf O Hf O O O Hf O O O Hf Hf Hf Hf O O O O O Hf Hf O O O Lu Lu O O W Lu O Lu O O O O O O O Lu Lu O W O", "tags": "11101010101011101001100101010110001111101001011000011100110100110100000121111222111222112121221211121112111222122122121122212111121221212121222211111111111111111111111", "positions_angstrom": [[7.668, 2.45, 10.982], [1.3, 1.445, 11.707], [5.623, 0.87, 14.17], [4.388, 4.452, 6.38], [1.749, 6.141, 10.941], [7.135, 4.186, 6.313], [3.269, 2.877, 12.707], [8.097, 5.47, 6.689], [2.739, 8.408, 12.001], [2.338, 1.19, 6.124], [6.626, 1.563, 10.07], [5.652, 2.505, 7.757], [5.609, 7.448, 9.907], [6.851, 6.446, 10.245], [6.991, 1.178, 13.44], [0.326, 8.301, 8.749], [7.888, 8.027, 12.11], [5.387, 7.601, 8.358], [7.51, 8.94, 7.291], [7.26, 10.456, 12.356], [10.538, 1.391, 15.719], [2.685, 3.723, 8.092], [7.8, 0.941, 7.882], [0.236, 2.444, 10.964], [9.202, 10.196, 5.736], [3.796, 9.477, 12.73], [0.176, 9.542, 6.067], [0.625, 5.457, 11.939], [9.549, 5.746, 5.988], [2.931, 1.729, 11.648], [9.742, 6.262, 11.661], [5.148, 8.707, 6.096], [6.307, 1.23, 8.529], [0.181, 9.492, 7.681], [2.597, 7.48, 10.629], [7.065, 2.491, 12.479], [9.743, 8.31, 9.999], [4.137, 7.012, 10.422], [7.332, 5.131, 9.418], [5.132, 10.328, 6.352], [9.207, 1.902, 10.993], [1.743, 5.409, 6.152], [5.978, 4.854, 8.594], [0.333, 3.91, 11.646], [0.517, 6.892, 7.959], [3.277, 2.039, 10.06], [0.872, 1.0, 17.048], [0.481, 6.482, 6.385], [0.49, 7.967, 5.6], [2.345, 2.781, 5.667], [3.814, 0.568, 5.807], [6.057, 8.905, 10.475], [1.82, 8.374, 9.52], [6.853, 2.781, 15.758], [2.765, 4.144, 6.522], [6.256, 7.944, 7.027], [7.736, 3.961, 10.42], [5.268, 8.698, 12.858], [8.501, 5.274, 8.264], [3.788, 0.345, 11.891], [6.557, 0.323, 5.689], [7.849, 10.387, 6.62], [6.639, 9.047, 11.975], [10.286, 8.606, 12.756], [1.267, 0.123, 5.495], [0.775, 2.58, 9.451], [5.297, 0.058, 7.978], [2.272, 2.344, 8.838], [1.971, 1.234, 7.708], [5.749, 4.013, 7.203], [7.004, 6.656, 6.409], [9.449, 7.862, 11.589], [10.436, 2.134, 23.919], [2.51, 0.213, 20.453], [2.406, 5.622, 18.596], [6.538, 5.515, 20.318], [10.529, 3.83, 20.209], [4.038, 3.883, 24.345], [2.595, 7.382, 22.824], [5.186, 5.631, 23.911], [3.715, 0.314, 18.709], [7.062, 8.621, 15.021], [2.503, 4.033, 20.651], [10.434, 5.633, 23.927], [6.436, 5.632, 22.326], [6.478, 0.381, 24.293], [1.154, 2.24, 20.07], [10.459, 0.521, 20.288], [9.286, 7.384, 24.354], [9.948, 8.558, 19.422], [9.289, 0.39, 24.353], [2.189, 8.532, 18.36], [9.287, 3.882, 24.349], [5.185, 9.129, 23.917], [9.002, -0.049, 18.982], [1.185, 9.127, 22.342], [2.442, 0.638, 16.908], [8.623, 1.944, 16.314], [5.008, 0.229, 16.984], [1.229, 3.885, 24.292], [8.962, 7.091, 16.386], [7.204, 7.43, 20.719], [4.388, 5.276, 17.117], [3.713, 9.13, 22.53], [7.734, 3.853, 20.719], [8.339, 10.384, 16.634], [1.106, 5.47, 20.141], [8.965, 2.134, 22.53], [1.229, 0.383, 24.292], [7.851, 7.384, 22.82], [3.409, 6.733, 14.559], [4.037, 7.381, 24.344], [10.436, 9.133, 23.929], [3.907, 4.112, 18.966], [8.964, 9.136, 22.542], [3.71, 5.632, 22.528], [6.257, 9.242, 20.281], [1.192, 2.132, 22.336], [6.896, 5.422, 16.211], [10.28, 5.931, 18.304], [1.184, 5.636, 22.34], [3.716, 2.13, 22.535], [6.479, 3.888, 24.292], [6.696, 2.275, 19.94], [4.038, 0.38, 24.348], [1.168, 9.153, 20.238], [8.066, 1.77, 18.383], [7.633, 5.563, 18.635], [3.076, 2.252, 18.941], [7.852, 0.384, 22.825], [9.19, 3.98, 16.516], [8.963, 5.635, 22.539], [6.478, 7.378, 24.288], [6.491, 9.423, 16.779], [7.849, 3.885, 22.82], [3.813, 7.195, 18.267], [5.184, 2.132, 23.924], [5.29, 3.749, 20.36], [6.438, 2.138, 22.341], [1.994, 7.352, 20.731], [1.228, 7.384, 24.302], [6.439, 9.128, 22.335], [2.6, 3.881, 22.819], [2.601, 0.38, 22.821], [7.325, 9.17, 18.602], [10.667, 10.186, 17.715], [0.542, 2.143, 18.135], [5.502, 6.962, 14.94], [1.672, 7.837, 13.976], [1.239, 5.66, 13.418], [8.325, 1.07, 14.365], [8.777, 5.558, 17.281], [10.78, 8.029, 17.434], [5.29, 4.862, 14.421], [9.076, 9.443, 14.639], [5.342, 0.727, 19.79], [0.408, 8.611, 15.419], [4.553, 8.857, 19.314], [3.126, 9.676, 14.172], [4.786, 6.114, 19.602], [7.688, 0.332, 20.647], [5.61, 3.237, 17.952], [3.224, 4.546, 14.083], [3.887, 0.982, 15.301], [5.134, 7.868, 16.833], [5.599, 4.047, 16.2], [3.941, 3.12, 15.61]]}, "run_times": ["melt and quench of 2 cells with the learned potential PET-MAD, 64 runs (167 atoms): 3,317 to 6,830 s each on 4 vCPUs (AMD EPYC).", "r²SCAN relaxation, 128 runs (167 atoms): 148 to 882 s each on 16 vCPUs (AMD EPYC, Intel Xeon).", "HSE06 single point, 4 runs (167 atoms): 535 to 853 s each on 16 vCPUs (AMD EPYC, Intel Xeon)."]}